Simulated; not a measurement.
{"material": "ScSi on AlN(000-1)", "family": "contacts to nitride semiconductors", "design": {"semiconductor": "AlN", "face": "(000-1)", "contact": "ScSi"}, "name": "ScSi on AlN(000-1)", "semiconductor": "AlN", "semiconductor_face": "(000-1)", "contact": "ScSi", "contact_structure": "CrB type", "contact_space_group": "Cmcm", "spin": "none, so any magnetic order is left out", "terminating_element": null, "segregated_element": null, "method": "Periodic cells of alternating semiconductor and contact, each with two interfaces and its own orientation of the contact, which takes the strain. The learned potential PET-MAD chose each cell's endings and arrangement. Our DFT code then relaxed all but the semiconductor's middle in r²SCAN (PAW, 480 eV). A barrier joins r²SCAN's Fermi level to the bulk's HSE06 band edges through the electrostatic potential in that middle, with spin–orbit coupling in the valence edge. It is the named face's, and the interface energy is the mean of that face's and the opposite one's. The interface energy is against the bulk semiconductor and the strained contact, whose strain energy is the learned potential's, at the chemical potentials given, which are in the middle of any range that is left free, and against the pure element for any added atoms. That with no reservoir has each cell at the potentials that favour it least, of those that the two crystals allow. A relaxation has settled once its forces are under 0.12 eV/Å and the next step promises under 0.03 eV, or once they are under 0.35 eV/Å and two steps have gained under 0.03 eV.", "check_against_measurements": {"summary": "This method failed its comparison with measurements on such contacts. Against published electron barriers of 13 contacts on GaN and AlN, it was 1.16 eV off (root mean square), though studies of n-type and p-type layers differ by more than that among themselves. Within one study, the difference between two contacts was 1.00 eV off, which is worse than the 0.42 eV of predicting none. AlGaN₂, BN, most compounds and interface energies are unchecked. That comparison came before the search was made to favour stoichiometric faces, and a rerun of most of its cases was still worse than predicting none. The calculated gaps of GaN and AlN are 3.15 and 5.61 eV, against a measured 3.43 (Liu et al., MRS Proceedings) and 6.02 (Physical Review B 82, 075208, 2010). So these values are this method's, and aren't known to be a real contact's.", "properties": {}}, "notes": ["on this polar face the barrier is rough, as the potential's slope in the semiconductor's middle is followed in a straight line to the face", "every interface is clean and at 0 K; the search lets the outer 3 to 4 Å of each crystal mix, which for a reactive metal can take up most or all of the contact, as that may be only 11 Å thick", "the search is short and can miss the lowest arrangement, and the barriers have no image lowering or band bending", "the k-mesh is shifted to leave out the zone's centre, so states at a band's very edge aren't sampled; a negative barrier means that the Fermi level lies in the band, and its size is rough", "VASP supplied the band edges' small steps from the k-mesh to the true extrema, and the spin–orbit shift", "in choosing the cells, any more or less N than a stoichiometric face has was priced at whichever end of the semiconductor's range of chemical potentials favours it least", "the search could add or remove outer atoms, so the element that meets the contact needn't be the one that usually ends this face"], "electron_barrier_eV": 2.81, "hole_barrier_eV": 2.8, "hse06_band_gap_eV": 5.61, "interface_energy_J_per_m2": 1.92, "interface_energy_with_no_reservoir_J_per_m2": 1.98, "values_are": "means over the cells", "cells_without_a_result": 0, "barrier_standard_error_eV": 0.14, "barrier_standard_error_is": "from the 0.27 eV by which such a contact's cells usually scatter", "chemical_potentials_against_the_elements_eV": {"Al": -1.63, "N": -1.63, "Sc": -0.89, "Si": -0.89}, "cells": [{"contact_face": "(010)", "contact_strains_percent": [2.9, -2.9], "area_angstrom2": 58.5, "formula": "Al63N63Sc28Si28", "electron_barrier_eV": 3.02, "hole_barrier_eV": 2.59, "interface_energy_J_per_m2": 1.89, "rough_electron_barrier_at_the_opposite_face_eV": 2.21, "k_mesh": [4, 4, 1], "largest_force_eV_per_angstrom": 0.106, "relaxation_settled": true, "thickest_mixed_layer_angstrom": 0.0, "contact_atoms": 56, "contact_atoms_over_3.6_angstrom_from_the_semiconductors": 40, "structure_from_the_learned_potential": {"lattice_angstrom": [[6.212, 5.38, 0.0], [-7.765, 2.69, 0.0], [0.513, 0.474, 40.439]], "species": ["Sc", "Sc", "Sc", "Sc", "Sc", "Sc", "Sc", "Sc", "Si", "Si", "Si", "Si", "Al", "Al", "Al", "Al", "Al", "Al", "Al", "N", "N", "N", "N", "N", "N", "N", "Al", "Al", "Al", "Al", "Al", "Al", "Al", "N", "N", "N", "N", "N", "N", "N", "Al", "Al", "Al", "Al", "Al", "Al", "Al", "N", "N", "N", "N", "N", "N", "N", "Al", "Al", "Al", "Al", "Al", "Al", "Al", "N", "N", "N", "N", "N", "N", "N", "Al", "Al", "Al", "Al", "Al", "Al", "Al", "N", "N", "N", "N", "N", "N", "N", "Al", "Al", "Al", "Al", "Al", "Al", "Al", "N", "N", "N", "N", "N", "N", "N", "Al", "Al", "Al", "Al", "Al", "Al", "Al", "N", "N", "N", "N", "N", "N", "N", "Al", "Al", "Al", "Al", "Al", "Al", "Al", "N", "N", "N", "N", "N", "N", "N", "Al", "Al", "Al", "Al", "Al", "Al", "Al", "N", "N", "N", "N", "N", "N", "N", "Sc", "Sc", "Sc", "Sc", "Si", "Si", "Si", "Si", "Si", "Si", "Si", "Si", "Sc", "Sc", "Sc", "Sc", "Sc", "Sc", "Sc", "Sc", "Si", "Si", "Si", "Si", "Si", "Si", "Si", "Si", "Sc", "Sc", "Sc", "Sc", "Sc", "Sc", "Sc", "Sc", "Si", "Si", "Si", "Si", "Si", "Si", "Si", "Si"], "cartesian_positions_angstrom": [[-4.014, 4.447, -15.325], [1.021, 6.45, -15.307], [4.92, 5.115, -15.309], [-0.137, 3.09, -15.284], [-2.779, 2.107, -13.134], [2.401, 4.093, -13.1], [-1.485, 5.481, -13.072], [-6.401, 3.404, -12.995], [-3.955, 4.525, -12.628], [4.958, 5.232, -12.599], [1.004, 6.365, -12.532], [-0.222, 2.926, -12.519], [-4.633, 2.668, -10.354], [1.488, 2.692, -10.318], [-3.16, 5.339, -10.307], [6.134, 5.334, -10.285], [3.139, 5.437, -10.25], [0.068, 5.392, -10.219], [-1.486, 2.725, -10.183], [-6.238, 3.554, -9.803], [3.064, 3.607, -9.74], [-1.568, 6.221, -9.723], [-3.099, 3.558, -9.662], [1.593, 6.299, -9.6], [-1.544, 0.93, -9.604], [0.034, 3.628, -9.571], [-6.212, 3.577, -7.793], [3.092, 3.593, -7.77], [-1.557, 6.26, -7.764], [-3.109, 3.579, -7.742], [1.564, 6.288, -7.707], [-1.553, 0.903, -7.704], [0.01, 3.598, -7.686], [-1.542, 8.058, -7.205], [-3.117, 5.382, -7.206], [1.564, 2.67, -7.191], [-4.669, 2.706, -7.178], [3.109, 5.37, -7.162], [-0.002, 5.396, -7.16], [-1.554, 2.698, -7.153], [-4.662, 2.698, -5.263], [-3.11, 5.382, -5.276], [-1.554, 2.693, -5.248], [-0.001, 5.387, -5.252], [0.006, -0.005, -5.273], [1.56, 2.68, -5.267], [3.108, 5.373, -5.253], [-6.216, 3.583, -4.687], [3.104, 3.58, -4.688], [-3.109, 3.592, -4.69], [-1.56, 6.276, -4.691], [-1.548, 0.893, -4.693], [0.007, 3.587, -4.694], [1.556, 6.281, -4.69], [-6.212, 3.586, -2.781], [3.106, 3.586, -2.781], [-3.106, 3.586, -2.781], [-1.553, 6.276, -2.781], [-1.553, 0.897, -2.781], [0.0, 3.586, -2.781], [1.553, 6.276, -2.781], [-4.659, 2.69, -2.193], [-3.106, 5.38, -2.193], [-1.553, 2.69, -2.193], [0.0, 5.38, -2.193], [0.0, 0.0, -2.193], [1.553, 2.69, -2.193], [3.106, 5.38, -2.193], [-4.659, 2.69, -0.294], [-3.106, 5.38, -0.294], [-1.553, 2.69, -0.294], [0.0, 5.38, -0.294], [0.0, 0.0, -0.294], [1.553, 2.69, -0.294], [3.106, 5.38, -0.294], [-6.212, 3.586, 0.294], [3.106, 3.586, 0.294], [-3.106, 3.586, 0.294], [-1.553, 6.276, 0.294], [-1.553, 0.897, 0.294], [0.0, 3.586, 0.294], [1.553, 6.276, 0.294], [-6.212, 3.586, 2.193], [3.106, 3.586, 2.193], [-3.106, 3.586, 2.193], [-1.553, 6.276, 2.193], [-1.553, 0.897, 2.193], [0.0, 3.586, 2.193], [1.553, 6.276, 2.193], [-4.659, 2.69, 2.781], [-3.106, 5.38, 2.781], [-1.553, 2.69, 2.781], [0.0, 5.38, 2.781], [0.0, 0.0, 2.781], [1.553, 2.69, 2.781], [3.106, 5.38, 2.781], [-4.662, 2.685, 4.674], [-3.108, 5.377, 4.677], [-1.55, 2.688, 4.672], [0.001, 5.375, 4.675], [0.002, 0.003, 4.676], [1.556, 2.696, 4.674], [3.108, 5.385, 4.674], [-6.21, 3.595, 5.274], [3.106, 3.596, 5.279], [-3.107, 3.575, 5.273], [-1.551, 6.274, 5.267], [-1.552, 0.9, 5.286], [-0.001, 3.581, 5.289], [1.551, 6.27, 5.284], [-1.555, 6.27, 7.149], [-3.115, 3.562, 7.156], [-6.21, 3.607, 7.158], [3.113, 3.612, 7.168], [1.547, 6.264, 7.175], [-1.548, 0.906, 7.176], [0.004, 3.578, 7.182], [-3.112, 5.356, 7.722], [-7.753, 2.688, 7.746], [-4.684, 2.677, 7.766], [-0.014, 5.366, 7.779], [1.575, 2.711, 7.792], [3.116, 5.408, 7.806], [-1.554, 2.694, 7.812], [-3.125, 5.304, 9.579], [-1.504, 8.048, 9.615], [-4.757, 2.645, 9.639], [-0.078, 5.348, 9.656], [1.662, 2.762, 9.689], [-1.59, 2.709, 9.706], [3.144, 5.45, 9.714], [-1.633, 6.256, 10.245], [-3.208, 3.529, 10.277], [3.243, 3.665, 10.293], [1.486, 6.229, 10.316], [-6.237, 3.658, 10.319], [-1.425, 0.91, 10.357], [0.043, 3.557, 10.374], [0.037, 1.834, 11.853], [-2.987, 6.766, 11.905], [1.08, 5.224, 12.218], [-3.973, 3.281, 12.283], [-0.376, 7.56, 13.159], [-1.516, 4.256, 13.172], [2.38, 2.892, 13.188], [3.518, 6.272, 13.192], [-6.016, 3.894, 14.69], [2.875, 4.6, 14.726], [-2.165, 2.596, 14.723], [-0.964, 5.924, 14.741], [5.432, 5.6, 15.172], [0.376, 3.556, 15.209], [-3.488, 4.948, 15.21], [1.546, 6.939, 15.238], [-0.978, 5.925, 17.461], [2.907, 4.577, 17.459], [-6.026, 3.906, 17.448], [-2.14, 2.56, 17.456], [5.429, 5.587, 18.007], [1.547, 6.932, 18.023], [0.383, 3.569, 18.016], [-3.502, 4.913, 18.016], [-2.919, 6.597, 19.614], [0.963, 5.249, 19.618], [-0.202, 1.886, 19.614], [-4.084, 3.235, 19.617], [3.487, 6.259, 20.206], [-0.396, 7.605, 20.21], [-1.56, 4.242, 20.207], [2.321, 2.896, 20.211], [-2.919, 6.597, 22.372], [0.962, 5.248, 22.373], [-0.201, 1.887, 22.377], [-4.085, 3.235, 22.369], [3.482, 6.257, 22.954], [-0.391, 7.606, 22.968], [-1.559, 4.243, 22.956], [2.319, 2.894, 22.969], [2.898, 4.584, 24.566], [-0.978, 5.917, 24.564], [-2.15, 2.559, 24.549], [-6.023, 3.906, 24.586]]}, "structure_relaxed_in_r2scan": {"lattice_angstrom": [[6.212, 5.38, 0.0], [-7.765, 2.69, 0.0], [0.481, 0.477, 40.404]], "species": ["Sc", "Sc", "Sc", "Sc", "Sc", "Sc", "Sc", "Sc", "Si", "Si", "Si", "Si", "Al", "Al", "Al", "Al", "Al", "Al", "Al", "N", "N", "N", "N", "N", "N", "N", "Al", "Al", "Al", "Al", "Al", "Al", "Al", "N", "N", "N", "N", "N", "N", "N", "Al", "Al", "Al", "Al", "Al", "Al", "Al", "N", "N", "N", "N", "N", "N", "N", "Al", "Al", "Al", "Al", "Al", "Al", "Al", "N", "N", "N", "N", "N", "N", "N", "Al", "Al", "Al", "Al", "Al", "Al", "Al", "N", "N", "N", "N", "N", "N", "N", "Al", "Al", "Al", "Al", "Al", "Al", "Al", "N", "N", "N", "N", "N", "N", "N", "Al", "Al", "Al", "Al", "Al", "Al", "Al", "N", "N", "N", "N", "N", "N", "N", "Al", "Al", "Al", "Al", "Al", "Al", "Al", "N", "N", "N", "N", "N", "N", "N", "Al", "Al", "Al", "Al", "Al", "Al", "Al", "N", "N", "N", "N", "N", "N", "N", "Sc", "Sc", "Sc", "Sc", "Si", "Si", "Si", "Si", "Si", "Si", "Si", "Si", "Sc", "Sc", "Sc", "Sc", "Sc", "Sc", "Sc", "Sc", "Si", "Si", "Si", "Si", "Si", "Si", "Si", "Si", "Sc", "Sc", "Sc", "Sc", "Sc", "Sc", "Sc", "Sc", "Si", "Si", "Si", "Si", "Si", "Si", "Si", "Si"], "cartesian_positions_angstrom": [[-3.989, 4.423, -15.298], [1.054, 6.453, -15.283], [4.948, 5.1, -15.284], [-0.102, 3.1, -15.272], [-2.726, 2.08, -13.109], [2.427, 4.096, -13.08], [-1.453, 5.473, -13.077], [-6.391, 3.426, -12.997], [-3.92, 4.513, -12.61], [4.978, 5.175, -12.582], [1.034, 6.394, -12.517], [-0.173, 2.968, -12.504], [-4.641, 2.664, -10.346], [1.496, 2.695, -10.313], [-3.166, 5.337, -10.318], [6.127, 5.338, -10.296], [3.137, 5.437, -10.265], [0.075, 5.405, -10.23], [-1.476, 2.73, -10.194], [-6.242, 3.558, -9.784], [3.07, 3.61, -9.73], [-1.572, 6.224, -9.725], [-3.095, 3.554, -9.668], [1.594, 6.298, -9.585], [-1.548, 0.936, -9.61], [0.033, 3.637, -9.571], [-6.217, 3.574, -7.811], [3.088, 3.593, -7.789], [-1.56, 6.256, -7.789], [-3.111, 3.576, -7.765], [1.56, 6.285, -7.717], [-1.558, 0.905, -7.728], [0.006, 3.599, -7.704], [-1.549, 8.056, -7.198], [-3.121, 5.381, -7.198], [1.558, 2.669, -7.183], [-4.67, 2.705, -7.168], [3.108, 5.369, -7.154], [-0.007, 5.395, -7.149], [-1.557, 2.698, -7.146], [-4.665, 2.698, -5.268], [-3.111, 5.382, -5.282], [-1.557, 2.692, -5.254], [-0.005, 5.387, -5.256], [0.004, -0.004, -5.28], [1.557, 2.68, -5.272], [3.105, 5.373, -5.258], [-6.217, 3.584, -4.682], [3.104, 3.581, -4.684], [-3.11, 3.592, -4.684], [-1.561, 6.277, -4.685], [-1.55, 0.893, -4.687], [0.004, 3.587, -4.687], [1.554, 6.281, -4.684], [-6.212, 3.586, -2.781], [3.106, 3.586, -2.781], [-3.106, 3.586, -2.781], [-1.553, 6.276, -2.781], [-1.553, 0.897, -2.781], [0.0, 3.586, -2.781], [1.553, 6.276, -2.781], [-4.659, 2.69, -2.193], [-3.106, 5.38, -2.193], [-1.553, 2.69, -2.193], [0.0, 5.38, -2.193], [0.0, 0.0, -2.193], [1.553, 2.69, -2.193], [3.106, 5.38, -2.193], [-4.659, 2.69, -0.294], [-3.106, 5.38, -0.294], [-1.553, 2.69, -0.294], [0.0, 5.38, -0.294], [0.0, 0.0, -0.294], [1.553, 2.69, -0.294], [3.106, 5.38, -0.294], [-6.212, 3.586, 0.294], [3.106, 3.586, 0.294], [-3.106, 3.586, 0.294], [-1.553, 6.276, 0.294], [-1.553, 0.897, 0.294], [0.0, 3.586, 0.294], [1.553, 6.276, 0.294], [-6.212, 3.586, 2.193], [3.106, 3.586, 2.193], [-3.106, 3.586, 2.193], [-1.553, 6.276, 2.193], [-1.553, 0.897, 2.193], [0.0, 3.586, 2.193], [1.553, 6.276, 2.193], [-4.659, 2.69, 2.781], [-3.106, 5.38, 2.781], [-1.553, 2.69, 2.781], [0.0, 5.38, 2.781], [0.0, 0.0, 2.781], [1.553, 2.69, 2.781], [3.106, 5.38, 2.781], [-4.661, 2.686, 4.683], [-3.108, 5.378, 4.688], [-1.551, 2.687, 4.68], [-0.001, 5.375, 4.682], [0.002, 0.004, 4.686], [1.556, 2.696, 4.684], [3.107, 5.384, 4.682], [-6.208, 3.595, 5.264], [3.107, 3.596, 5.271], [-3.105, 3.577, 5.262], [-1.55, 6.276, 5.259], [-1.553, 0.9, 5.275], [-0.002, 3.583, 5.276], [1.55, 6.271, 5.27], [-1.555, 6.272, 7.158], [-3.113, 3.562, 7.161], [-6.209, 3.609, 7.167], [3.112, 3.612, 7.179], [1.549, 6.26, 7.175], [-1.546, 0.907, 7.184], [0.005, 3.578, 7.184], [-3.11, 5.357, 7.698], [-7.752, 2.689, 7.727], [-4.681, 2.672, 7.735], [-0.012, 5.368, 7.758], [1.572, 2.713, 7.772], [3.118, 5.41, 7.785], [-1.552, 2.697, 7.79], [-3.125, 5.31, 9.575], [-1.506, 8.054, 9.623], [-4.75, 2.644, 9.622], [-0.08, 5.354, 9.651], [1.652, 2.748, 9.699], [-1.58, 2.71, 9.706], [3.146, 5.439, 9.718], [-1.634, 6.259, 10.205], [-3.2, 3.532, 10.237], [3.231, 3.651, 10.247], [1.492, 6.233, 10.289], [-6.224, 3.643, 10.264], [-1.433, 0.909, 10.315], [0.047, 3.565, 10.343], [-0.026, 1.85, 11.923], [-2.972, 6.746, 11.94], [1.085, 5.233, 12.203], [-3.973, 3.285, 12.249], [-0.378, 7.573, 13.129], [-1.519, 4.256, 13.147], [2.379, 2.89, 13.151], [3.522, 6.268, 13.158], [-6.019, 3.906, 14.689], [2.896, 4.596, 14.717], [-2.145, 2.594, 14.722], [-0.968, 5.938, 14.734], [5.436, 5.598, 15.182], [0.385, 3.573, 15.204], [-3.488, 4.936, 15.21], [1.551, 6.944, 15.224], [-0.982, 5.92, 17.464], [2.901, 4.576, 17.461], [-6.032, 3.903, 17.453], [-2.147, 2.558, 17.458], [5.424, 5.587, 17.987], [1.542, 6.932, 17.999], [0.376, 3.569, 17.991], [-3.505, 4.913, 17.997], [-2.924, 6.594, 19.616], [0.959, 5.249, 19.622], [-0.206, 1.886, 19.617], [-4.088, 3.233, 19.622], [3.483, 6.259, 20.181], [-0.398, 7.605, 20.188], [-1.564, 4.24, 20.182], [2.318, 2.897, 20.188], [-2.924, 6.591, 22.384], [0.959, 5.248, 22.384], [-0.205, 1.884, 22.387], [-4.089, 3.231, 22.384], [3.48, 6.252, 22.939], [-0.398, 7.606, 22.958], [-1.564, 4.236, 22.943], [2.316, 2.892, 22.959], [2.896, 4.579, 24.563], [-0.979, 5.916, 24.556], [-2.147, 2.555, 24.549], [-6.028, 3.903, 24.587]]}}, {"contact_face": "(111)", "contact_strains_percent": [5.0, 0.3], "area_angstrom2": 58.5, "formula": "Al63N63Sc20Si19", "electron_barrier_eV": 2.53, "hole_barrier_eV": 3.08, "interface_energy_J_per_m2": 1.99, "rough_electron_barrier_at_the_opposite_face_eV": 1.96, "k_mesh": [6, 4, 1], "largest_force_eV_per_angstrom": 0.096, "relaxation_settled": true, "thickest_mixed_layer_angstrom": 0.0, "contact_atoms": 39, "contact_atoms_over_3.6_angstrom_from_the_semiconductors": 24, "structure_from_the_learned_potential": {"lattice_angstrom": [[4.659, 2.69, 0.0], [-7.765, 8.069, 0.0], [0.327, 3.606, 35.469]], "species": ["Sc", "Sc", "Sc", "Sc", "Si", "Si", "Si", "Sc", "Sc", "Si", "Sc", "Sc", "Si", "Si", "Al", "Al", "Al", "Al", "Al", "Al", "Al", "N", "N", "N", "N", "N", "N", "N", "Al", "Al", "Al", "Al", "Al", "Al", "Al", "N", "N", "N", "N", "N", "N", "N", "Al", "Al", "Al", "Al", "Al", "Al", "Al", "N", "N", "N", "N", "N", "N", "N", "Al", "Al", "Al", "Al", "Al", "Al", "Al", "N", "N", "N", "N", "N", "N", "N", "Al", "Al", "Al", "Al", "Al", "Al", "Al", "N", "N", "N", "N", "N", "N", "N", "Al", "Al", "Al", "Al", "Al", "Al", "Al", "N", "N", "N", "N", "N", "N", "N", "Al", "Al", "Al", "Al", "Al", "Al", "Al", "N", "N", "N", "N", "N", "N", "N", "Al", "Al", "Al", "Al", "Al", "Al", "Al", "N", "N", "N", "N", "N", "N", "N", "Al", "Al", "Al", "Al", "Al", "Al", "Al", "N", "N", "N", "N", "N", "N", "N", "Sc", "Si", "Sc", "Si", "Sc", "Sc", "Si", "Si", "Sc", "Si", "Sc", "Si", "Si", "Sc", "Sc", "Si", "Si", "Sc", "Sc", "Sc", "Sc", "Si", "Si", "Si", "Si"], "cartesian_positions_angstrom": [[-3.856, 9.434, -15.659], [-2.233, 4.094, -15.682], [1.084, 3.635, -15.219], [-5.116, 6.309, -15.08], [1.224, 0.73, -15.045], [-0.236, 6.161, -15.003], [-2.713, 10.032, -13.173], [-0.834, 1.786, -13.25], [-2.357, 7.119, -13.053], [-0.896, 4.594, -13.031], [-5.329, 9.232, -12.744], [-3.47, 3.834, -12.69], [1.305, 3.675, -12.548], [-4.925, 6.32, -12.303], [-1.581, 2.683, -10.366], [-3.1, 10.732, -10.347], [-0.073, 5.312, -10.257], [-3.147, 5.456, -10.258], [1.522, 2.74, -10.217], [-4.59, 7.97, -10.17], [-1.465, 8.104, -10.16], [-3.16, 3.596, -9.809], [-6.174, 8.955, -9.806], [-3.071, 8.967, -9.676], [-1.565, 6.287, -9.676], [3.134, 3.583, -9.697], [-0.065, 3.564, -9.631], [-4.622, 6.265, -9.454], [-3.117, 3.587, -7.785], [-6.202, 8.966, -7.776], [3.119, 3.592, -7.768], [-1.56, 6.274, -7.726], [-3.096, 8.976, -7.725], [-0.024, 3.581, -7.73], [-4.647, 6.27, -7.607], [1.556, 2.686, -7.22], [-7.748, 8.082, -7.199], [0.003, 5.384, -7.198], [-1.578, 2.686, -7.195], [-4.658, 8.098, -7.166], [-3.082, 5.351, -7.15], [-1.569, 8.058, -7.144], [-4.66, 8.087, -5.248], [-3.092, 5.363, -5.242], [-1.561, 8.063, -5.237], [-1.561, 2.686, -5.27], [0.005, 5.38, -5.267], [0.004, 0.008, -5.267], [1.555, 2.689, -5.279], [1.549, 0.903, -4.691], [-4.655, 6.279, -4.704], [-3.106, 8.976, -4.687], [-3.106, 3.576, -4.682], [-1.547, 6.27, -4.683], [3.104, 3.583, -4.703], [-0.002, 3.582, -4.71], [1.553, 0.897, -2.781], [-4.659, 6.276, -2.781], [-3.106, 8.966, -2.781], [-3.106, 3.586, -2.781], [-1.553, 6.276, -2.781], [3.106, 3.586, -2.781], [0.0, 3.586, -2.781], [-4.659, 8.069, -2.193], [-3.106, 5.38, -2.193], [-1.553, 8.069, -2.193], [-1.553, 2.69, -2.193], [0.0, 5.38, -2.193], [0.0, 0.0, -2.193], [1.553, 2.69, -2.193], [-4.659, 8.069, -0.294], [-3.106, 5.38, -0.294], [-1.553, 8.069, -0.294], [-1.553, 2.69, -0.294], [0.0, 5.38, -0.294], [0.0, 0.0, -0.294], [1.553, 2.69, -0.294], [1.553, 0.897, 0.294], [-4.659, 6.276, 0.294], [-3.106, 8.966, 0.294], [-3.106, 3.586, 0.294], [-1.553, 6.276, 0.294], [3.106, 3.586, 0.294], [0.0, 3.586, 0.294], [1.553, 0.897, 2.193], [-4.659, 6.276, 2.193], [-3.106, 8.966, 2.193], [-3.106, 3.586, 2.193], [-1.553, 6.276, 2.193], [3.106, 3.586, 2.193], [0.0, 3.586, 2.193], [-4.659, 8.069, 2.781], [-3.106, 5.38, 2.781], [-1.553, 8.069, 2.781], [-1.553, 2.69, 2.781], [0.0, 5.38, 2.781], [0.0, 0.0, 2.781], [1.553, 2.69, 2.781], [-4.659, 8.07, 4.674], [-3.107, 5.375, 4.67], [-1.556, 8.068, 4.669], [-1.553, 2.691, 4.677], [0.002, 5.381, 4.672], [0.004, 0.003, 4.669], [1.558, 2.689, 4.677], [1.554, 0.893, 5.292], [-4.663, 6.273, 5.273], [-3.106, 8.971, 5.282], [-3.108, 3.588, 5.293], [-1.558, 6.275, 5.274], [3.115, 3.584, 5.286], [0.003, 3.588, 5.274], [-4.663, 6.269, 7.15], [0.003, 3.593, 7.155], [-1.566, 6.267, 7.153], [-3.106, 8.976, 7.162], [3.124, 3.586, 7.173], [-6.204, 8.963, 7.181], [-3.115, 3.59, 7.187], [1.561, 2.696, 7.761], [-1.546, 2.691, 7.768], [-1.565, 8.061, 7.773], [-4.638, 8.054, 7.77], [-0.022, 5.381, 7.782], [-3.121, 5.398, 7.796], [-7.75, 8.063, 7.836], [1.543, 2.689, 9.627], [-1.595, 8.037, 9.632], [-1.537, 2.752, 9.638], [-4.623, 7.996, 9.633], [-0.012, 5.363, 9.671], [-3.179, 5.415, 9.686], [-7.665, 8.076, 9.744], [-3.124, 3.608, 10.19], [3.119, 3.602, 10.252], [-6.084, 8.993, 10.273], [0.027, 3.58, 10.289], [-1.583, 6.268, 10.337], [-4.767, 6.247, 10.357], [-3.104, 8.945, 10.431], [-4.76, 9.412, 12.009], [2.944, 4.019, 12.004], [-1.455, 8.95, 12.253], [-1.43, 6.046, 12.233], [-3.169, 3.827, 12.236], [0.079, 3.522, 12.479], [0.343, 0.585, 12.956], [-3.455, 9.648, 14.488], [-3.222, 6.812, 14.499], [-1.907, 4.308, 14.55], [2.914, 4.178, 14.696], [0.271, 3.543, 15.329], [-5.895, 6.221, 15.224], [-6.084, 9.049, 15.23], [0.08, 6.356, 15.11], [-0.452, 1.993, 17.073], [-2.019, 7.402, 16.986], [-3.361, 9.92, 17.254], [-1.829, 4.545, 17.204], [1.53, 4.079, 17.726], [-4.676, 6.797, 17.708], [1.742, 1.253, 17.955], [0.167, 6.646, 17.84], [-6.789, 7.818, 19.688], [-0.593, 5.145, 19.553]]}, "structure_relaxed_in_r2scan": {"lattice_angstrom": [[4.659, 2.69, 0.0], [-7.765, 8.069, 0.0], [0.346, 3.733, 35.449]], "species": ["Sc", "Sc", "Sc", "Sc", "Si", "Si", "Si", "Sc", "Sc", "Si", "Sc", "Sc", "Si", "Si", "Al", "Al", "Al", "Al", "Al", "Al", "Al", "N", "N", "N", "N", "N", "N", "N", "Al", "Al", "Al", "Al", "Al", "Al", "Al", "N", "N", "N", "N", "N", "N", "N", "Al", "Al", "Al", "Al", "Al", "Al", "Al", "N", "N", "N", "N", "N", "N", "N", "Al", "Al", "Al", "Al", "Al", "Al", "Al", "N", "N", "N", "N", "N", "N", "N", "Al", "Al", "Al", "Al", "Al", "Al", "Al", "N", "N", "N", "N", "N", "N", "N", "Al", "Al", "Al", "Al", "Al", "Al", "Al", "N", "N", "N", "N", "N", "N", "N", "Al", "Al", "Al", "Al", "Al", "Al", "Al", "N", "N", "N", "N", "N", "N", "N", "Al", "Al", "Al", "Al", "Al", "Al", "Al", "N", "N", "N", "N", "N", "N", "N", "Al", "Al", "Al", "Al", "Al", "Al", "Al", "N", "N", "N", "N", "N", "N", "N", "Sc", "Si", "Sc", "Si", "Sc", "Sc", "Si", "Si", "Sc", "Si", "Sc", "Si", "Si", "Sc", "Sc", "Si", "Si", "Sc", "Sc", "Sc", "Sc", "Si", "Si", "Si", "Si"], "cartesian_positions_angstrom": [[-3.84, 9.323, -15.673], [-2.223, 3.983, -15.674], [1.07, 3.502, -15.187], [-5.137, 6.179, -15.113], [1.232, 0.611, -15.036], [-0.248, 6.033, -14.968], [-2.707, 9.902, -13.115], [-0.837, 1.706, -13.248], [-2.386, 7.016, -13.065], [-0.941, 4.532, -13.026], [-5.367, 9.204, -12.752], [-3.52, 3.8, -12.661], [1.312, 3.651, -12.544], [-5.059, 6.346, -12.378], [-1.572, 2.674, -10.404], [-3.106, 10.748, -10.379], [-0.081, 5.312, -10.282], [-3.128, 5.462, -10.281], [1.508, 2.752, -10.235], [-4.588, 7.974, -10.199], [-1.472, 8.108, -10.2], [-3.159, 3.595, -9.807], [-6.175, 8.963, -9.782], [-3.073, 8.977, -9.668], [-1.558, 6.293, -9.65], [3.126, 3.585, -9.685], [-0.072, 3.573, -9.616], [-4.623, 6.266, -9.475], [-3.118, 3.587, -7.82], [-6.2, 8.969, -7.807], [3.117, 3.595, -7.788], [-1.557, 6.28, -7.742], [-3.095, 8.982, -7.756], [-0.026, 3.586, -7.745], [-4.647, 6.273, -7.641], [1.554, 2.688, -7.206], [-7.748, 8.088, -7.19], [0.004, 5.389, -7.183], [-1.581, 2.69, -7.185], [-4.656, 8.098, -7.161], [-3.085, 5.353, -7.149], [-1.567, 8.067, -7.138], [-4.66, 8.088, -5.261], [-3.094, 5.365, -5.255], [-1.561, 8.068, -5.248], [-1.564, 2.688, -5.28], [0.006, 5.383, -5.276], [0.005, 0.01, -5.279], [1.554, 2.69, -5.289], [1.551, 0.904, -4.681], [-4.654, 6.281, -4.691], [-3.106, 8.978, -4.677], [-3.107, 3.58, -4.671], [-1.548, 6.273, -4.675], [3.104, 3.586, -4.691], [-0.002, 3.584, -4.698], [1.553, 0.897, -2.781], [-4.659, 6.276, -2.781], [-3.106, 8.966, -2.781], [-3.106, 3.586, -2.781], [-1.553, 6.276, -2.781], [3.106, 3.586, -2.781], [0.0, 3.586, -2.781], [-4.659, 8.069, -2.193], [-3.106, 5.38, -2.193], [-1.553, 8.069, -2.193], [-1.553, 2.69, -2.193], [0.0, 5.38, -2.193], [0.0, 0.0, -2.193], [1.553, 2.69, -2.193], [-4.659, 8.069, -0.294], [-3.106, 5.38, -0.294], [-1.553, 8.069, -0.294], [-1.553, 2.69, -0.294], [0.0, 5.38, -0.294], [0.0, 0.0, -0.294], [1.553, 2.69, -0.294], [1.553, 0.897, 0.294], [-4.659, 6.276, 0.294], [-3.106, 8.966, 0.294], [-3.106, 3.586, 0.294], [-1.553, 6.276, 0.294], [3.106, 3.586, 0.294], [0.0, 3.586, 0.294], [1.553, 0.897, 2.193], [-4.659, 6.276, 2.193], [-3.106, 8.966, 2.193], [-3.106, 3.586, 2.193], [-1.553, 6.276, 2.193], [3.106, 3.586, 2.193], [0.0, 3.586, 2.193], [-4.659, 8.069, 2.781], [-3.106, 5.38, 2.781], [-1.553, 8.069, 2.781], [-1.553, 2.69, 2.781], [0.0, 5.38, 2.781], [0.0, 0.0, 2.781], [1.553, 2.69, 2.781], [-4.66, 8.07, 4.683], [-3.108, 5.375, 4.68], [-1.558, 8.067, 4.68], [-1.554, 2.691, 4.688], [-0.0, 5.381, 4.684], [0.004, 0.003, 4.679], [1.559, 2.688, 4.689], [1.555, 0.893, 5.28], [-4.663, 6.272, 5.258], [-3.107, 8.971, 5.265], [-3.109, 3.588, 5.277], [-1.559, 6.274, 5.267], [3.116, 3.585, 5.274], [0.004, 3.588, 5.258], [-4.663, 6.266, 7.152], [0.004, 3.594, 7.155], [-1.57, 6.265, 7.17], [-3.105, 8.976, 7.162], [3.126, 3.586, 7.18], [-6.203, 8.96, 7.191], [-3.117, 3.592, 7.192], [1.56, 2.697, 7.73], [-1.545, 2.697, 7.734], [-1.566, 8.067, 7.741], [-4.635, 8.05, 7.742], [-0.017, 5.378, 7.753], [-3.128, 5.392, 7.775], [-7.749, 8.062, 7.806], [1.546, 2.683, 9.62], [-1.598, 8.042, 9.622], [-1.539, 2.751, 9.626], [-4.623, 7.997, 9.629], [-0.021, 5.362, 9.669], [-3.179, 5.411, 9.701], [-7.671, 8.071, 9.747], [-3.124, 3.598, 10.168], [3.122, 3.61, 10.18], [-6.087, 8.991, 10.218], [0.027, 3.572, 10.25], [-1.584, 6.274, 10.249], [-4.769, 6.251, 10.332], [-3.111, 8.943, 10.385], [-4.759, 9.379, 12.028], [2.908, 3.993, 11.953], [-1.419, 8.905, 12.276], [-1.473, 5.985, 12.217], [-3.182, 3.756, 12.24], [0.052, 3.503, 12.451], [0.32, 0.537, 12.895], [-3.469, 9.654, 14.472], [-3.202, 6.824, 14.508], [-1.906, 4.343, 14.495], [2.908, 4.215, 14.663], [0.299, 3.562, 15.293], [-5.868, 6.233, 15.201], [-6.112, 9.072, 15.181], [0.054, 6.371, 15.101], [-0.461, 1.994, 17.044], [-2.033, 7.415, 16.98], [-3.333, 9.931, 17.225], [-1.808, 4.56, 17.171], [1.513, 4.083, 17.706], [-4.689, 6.797, 17.698], [1.758, 1.261, 17.904], [0.176, 6.664, 17.836], [-6.784, 7.825, 19.663], [-0.609, 5.158, 19.544]]}}, {"contact_face": "(111)", "contact_strains_percent": [6.2, -0.9], "area_angstrom2": 58.5, "formula": "Al63N63Sc20Si19", "electron_barrier_eV": 2.63, "hole_barrier_eV": 2.98, "interface_energy_J_per_m2": 1.91, "rough_electron_barrier_at_the_opposite_face_eV": 2.14, "k_mesh": [6, 4, 1], "largest_force_eV_per_angstrom": 0.116, "relaxation_settled": true, "thickest_mixed_layer_angstrom": 0.0, "contact_atoms": 39, "contact_atoms_over_3.6_angstrom_from_the_semiconductors": 24, "structure_from_the_learned_potential": {"lattice_angstrom": [[4.659, 2.69, 0.0], [-7.765, 8.069, 0.0], [2.899, -1.641, 35.473]], "species": ["Sc", "Sc", "Sc", "Sc", "Si", "Si", "Si", "Sc", "Sc", "Si", "Sc", "Sc", "Si", "Si", "Al", "Al", "Al", "Al", "Al", "Al", "Al", "N", "N", "N", "N", "N", "N", "N", "Al", "Al", "Al", "Al", "Al", "Al", "Al", "N", "N", "N", "N", "N", "N", "N", "Al", "Al", "Al", "Al", "Al", "Al", "Al", "N", "N", "N", "N", "N", "N", "N", "Al", "Al", "Al", "Al", "Al", "Al", "Al", "N", "N", "N", "N", "N", "N", "N", "Al", "Al", "Al", "Al", "Al", "Al", "Al", "N", "N", "N", "N", "N", "N", "N", "Al", "Al", "Al", "Al", "Al", "Al", "Al", "N", "N", "N", "N", "N", "N", "N", "Al", "Al", "Al", "Al", "Al", "Al", "Al", "N", "N", "N", "N", "N", "N", "N", "Al", "Al", "Al", "Al", "Al", "Al", "Al", "N", "N", "N", "N", "N", "N", "N", "Al", "Al", "Al", "Al", "Al", "Al", "Al", "N", "N", "N", "N", "N", "N", "N", "Sc", "Si", "Sc", "Sc", "Sc", "Si", "Si", "Si", "Si", "Sc", "Sc", "Sc", "Si", "Si", "Sc", "Si", "Si", "Sc", "Sc", "Sc", "Sc", "Si", "Si", "Si", "Si"], "cartesian_positions_angstrom": [[0.764, 2.782, -15.627], [-3.103, 6.79, -15.582], [-2.598, 3.356, -15.19], [-6.444, 7.393, -15.098], [-0.596, 5.251, -15.036], [-4.473, 9.361, -14.952], [1.612, 1.751, -13.073], [-0.343, 7.495, -13.122], [3.619, 3.589, -13.087], [-2.402, 5.583, -12.986], [-0.019, 3.945, -12.715], [-3.501, 8.268, -12.688], [-2.695, 3.093, -12.524], [-6.173, 7.439, -12.342], [1.589, 2.644, -10.349], [-1.554, 8.06, -10.279], [-3.092, 5.417, -10.288], [-1.569, 2.719, -10.275], [-3.054, 10.685, -10.266], [0.059, 5.517, -10.236], [-4.784, 7.986, -10.093], [0.044, 3.642, -9.86], [3.138, 3.57, -9.784], [-3.175, 8.891, -9.69], [-1.544, 6.284, -9.644], [1.505, 0.925, -9.598], [-3.06, 3.654, -9.598], [-4.666, 6.213, -9.579], [0.017, 3.608, -7.801], [3.118, 3.582, -7.79], [-3.122, 8.94, -7.731], [-1.556, 6.279, -7.727], [-3.088, 3.611, -7.71], [1.532, 0.91, -7.7], [-4.66, 6.245, -7.684], [-1.517, 2.686, -7.227], [1.555, 2.72, -7.208], [0.011, 5.377, -7.195], [-3.124, 10.742, -7.192], [-4.679, 8.061, -7.171], [-1.571, 8.063, -7.153], [-3.093, 5.386, -7.13], [-4.664, 8.068, -5.253], [-3.098, 5.38, -5.236], [-1.559, 8.066, -5.245], [-1.538, 2.687, -5.28], [0.005, 5.376, -5.266], [-0.009, -0.004, -5.265], [1.553, 2.704, -5.273], [1.544, 0.903, -4.706], [-4.662, 6.275, -4.685], [-3.112, 8.966, -4.687], [-3.096, 3.576, -4.701], [-1.543, 6.274, -4.682], [3.105, 3.589, -4.698], [0.001, 3.586, -4.696], [1.553, 0.897, -2.781], [-4.659, 6.276, -2.781], [-3.106, 8.966, -2.781], [-3.106, 3.586, -2.781], [-1.553, 6.276, -2.781], [3.106, 3.586, -2.781], [0.0, 3.586, -2.781], [-4.659, 8.069, -2.193], [-3.106, 5.38, -2.193], [-1.553, 8.069, -2.193], [-1.553, 2.69, -2.193], [0.0, 5.38, -2.193], [0.0, 0.0, -2.193], [1.553, 2.69, -2.193], [-4.659, 8.069, -0.294], [-3.106, 5.38, -0.294], [-1.553, 8.069, -0.294], [-1.553, 2.69, -0.294], [0.0, 5.38, -0.294], [0.0, 0.0, -0.294], [1.553, 2.69, -0.294], [1.553, 0.897, 0.294], [-4.659, 6.276, 0.294], [-3.106, 8.966, 0.294], [-3.106, 3.586, 0.294], [-1.553, 6.276, 0.294], [3.106, 3.586, 0.294], [0.0, 3.586, 0.294], [1.553, 0.897, 2.193], [-4.659, 6.276, 2.193], [-3.106, 8.966, 2.193], [-3.106, 3.586, 2.193], [-1.553, 6.276, 2.193], [3.106, 3.586, 2.193], [0.0, 3.586, 2.193], [-4.659, 8.069, 2.781], [-3.106, 5.38, 2.781], [-1.553, 8.069, 2.781], [-1.553, 2.69, 2.781], [0.0, 5.38, 2.781], [0.0, 0.0, 2.781], [1.553, 2.69, 2.781], [-4.662, 8.071, 4.676], [-3.112, 5.381, 4.674], [-1.556, 8.073, 4.676], [-1.549, 2.688, 4.664], [0.0, 5.376, 4.669], [0.007, 0.001, 4.682], [1.56, 2.686, 4.675], [1.556, 0.9, 5.306], [-4.665, 6.282, 5.288], [-3.114, 8.965, 5.288], [-3.103, 3.58, 5.269], [-1.554, 6.276, 5.266], [3.11, 3.591, 5.281], [0.004, 3.578, 5.273], [-3.103, 3.575, 7.144], [-1.562, 6.275, 7.142], [0.017, 3.577, 7.15], [3.123, 3.6, 7.161], [-3.13, 8.954, 7.178], [-4.676, 6.291, 7.182], [-6.2, 8.97, 7.209], [-3.113, 5.363, 7.737], [-0.007, 5.363, 7.741], [-1.57, 8.062, 7.77], [-3.112, 10.752, 7.78], [1.582, 2.72, 7.795], [-1.536, 2.705, 7.796], [-4.668, 8.07, 7.851], [-3.152, 5.304, 9.591], [-0.0, 5.33, 9.597], [-1.579, 8.086, 9.642], [-3.092, 10.724, 9.646], [1.666, 2.756, 9.676], [-1.554, 2.757, 9.679], [-4.699, 8.079, 9.799], [-1.582, 6.23, 10.163], [-4.655, 6.218, 10.26], [-3.17, 3.532, 10.276], [1.473, 0.982, 10.278], [-3.101, 8.965, 10.358], [3.207, 3.68, 10.389], [0.084, 3.576, 10.406], [0.053, 1.746, 11.772], [-1.502, 6.31, 11.95], [1.104, 5.045, 12.257], [-4.249, 5.695, 12.278], [-2.891, 8.89, 12.526], [-1.624, 4.172, 12.944], [-5.456, 8.125, 12.994], [0.482, 0.411, 14.4], [-3.307, 4.441, 14.581], [2.534, 2.258, 14.7], [-1.308, 6.382, 14.728], [-0.775, 2.869, 15.156], [-2.694, 8.84, 15.386], [1.224, 4.801, 15.294], [-4.697, 6.875, 15.308], [-4.37, 9.195, 17.085], [-0.441, 5.175, 17.079], [-3.106, 4.407, 17.299], [-7.021, 8.435, 17.232], [2.069, 3.638, 17.719], [-1.813, 7.67, 17.775], [-4.45, 6.884, 17.998], [-0.582, 2.865, 17.911], [-6.118, 7.308, 19.649], [-2.229, 3.253, 19.644]]}, "structure_relaxed_in_r2scan": {"lattice_angstrom": [[4.659, 2.69, 0.0], [-7.765, 8.069, 0.0], [2.895, -1.653, 35.458]], "species": ["Sc", "Sc", "Sc", "Sc", "Si", "Si", "Si", "Sc", "Sc", "Si", "Sc", "Sc", "Si", "Si", "Al", "Al", "Al", "Al", "Al", "Al", "Al", "N", "N", "N", "N", "N", "N", "N", "Al", "Al", "Al", "Al", "Al", "Al", "Al", "N", "N", "N", "N", "N", "N", "N", "Al", "Al", "Al", "Al", "Al", "Al", "Al", "N", "N", "N", "N", "N", "N", "N", "Al", "Al", "Al", "Al", "Al", "Al", "Al", "N", "N", "N", "N", "N", "N", "N", "Al", "Al", "Al", "Al", "Al", "Al", "Al", "N", "N", "N", "N", "N", "N", "N", "Al", "Al", "Al", "Al", "Al", "Al", "Al", "N", "N", "N", "N", "N", "N", "N", "Al", "Al", "Al", "Al", "Al", "Al", "Al", "N", "N", "N", "N", "N", "N", "N", "Al", "Al", "Al", "Al", "Al", "Al", "Al", "N", "N", "N", "N", "N", "N", "N", "Al", "Al", "Al", "Al", "Al", "Al", "Al", "N", "N", "N", "N", "N", "N", "N", "Sc", "Si", "Sc", "Sc", "Sc", "Si", "Si", "Si", "Si", "Sc", "Sc", "Sc", "Si", "Si", "Sc", "Si", "Si", "Sc", "Sc", "Sc", "Sc", "Si", "Si", "Si", "Si"], "cartesian_positions_angstrom": [[0.794, 2.75, -15.642], [-3.096, 6.757, -15.586], [-2.629, 3.353, -15.175], [-6.465, 7.399, -15.095], [-0.616, 5.237, -15.034], [-4.467, 9.348, -14.946], [1.637, 1.736, -13.056], [-0.29, 7.475, -13.094], [3.65, 3.574, -13.12], [-2.34, 5.583, -12.939], [0.063, 3.978, -12.74], [-3.455, 8.285, -12.702], [-2.576, 3.076, -12.558], [-6.124, 7.427, -12.387], [1.591, 2.65, -10.369], [-1.546, 8.042, -10.314], [-3.116, 5.396, -10.283], [-1.569, 2.711, -10.282], [-3.054, 10.706, -10.293], [0.033, 5.535, -10.288], [-4.792, 7.995, -10.131], [0.041, 3.648, -9.84], [3.136, 3.572, -9.751], [-3.171, 8.901, -9.707], [-1.57, 6.274, -9.63], [1.509, 0.932, -9.588], [-3.071, 3.627, -9.585], [-4.681, 6.232, -9.578], [0.02, 3.614, -7.837], [3.116, 3.581, -7.81], [-3.122, 8.939, -7.769], [-1.564, 6.275, -7.746], [-3.093, 3.605, -7.724], [1.533, 0.913, -7.719], [-4.667, 6.251, -7.705], [-1.515, 2.689, -7.215], [1.552, 2.72, -7.192], [0.004, 5.379, -7.179], [-3.121, 10.74, -7.183], [-4.676, 8.066, -7.159], [-1.575, 8.064, -7.147], [-3.104, 5.383, -7.122], [-4.665, 8.071, -5.261], [-3.103, 5.38, -5.243], [-1.562, 8.067, -5.255], [-1.538, 2.688, -5.291], [0.001, 5.375, -5.273], [-0.01, -0.005, -5.275], [1.55, 2.706, -5.28], [1.544, 0.904, -4.695], [-4.664, 6.277, -4.676], [-3.113, 8.967, -4.677], [-3.098, 3.577, -4.69], [-1.547, 6.276, -4.674], [3.106, 3.59, -4.69], [-0.0, 3.587, -4.684], [1.553, 0.897, -2.781], [-4.659, 6.276, -2.781], [-3.106, 8.966, -2.781], [-3.106, 3.586, -2.781], [-1.553, 6.276, -2.781], [3.106, 3.586, -2.781], [0.0, 3.586, -2.781], [-4.659, 8.069, -2.193], [-3.106, 5.38, -2.193], [-1.553, 8.069, -2.193], [-1.553, 2.69, -2.193], [0.0, 5.38, -2.193], [0.0, 0.0, -2.193], [1.553, 2.69, -2.193], [-4.659, 8.069, -0.294], [-3.106, 5.38, -0.294], [-1.553, 8.069, -0.294], [-1.553, 2.69, -0.294], [0.0, 5.38, -0.294], [0.0, 0.0, -0.294], [1.553, 2.69, -0.294], [1.553, 0.897, 0.294], [-4.659, 6.276, 0.294], [-3.106, 8.966, 0.294], [-3.106, 3.586, 0.294], [-1.553, 6.276, 0.294], [3.106, 3.586, 0.294], [0.0, 3.586, 0.294], [1.553, 0.897, 2.193], [-4.659, 6.276, 2.193], [-3.106, 8.966, 2.193], [-3.106, 3.586, 2.193], [-1.553, 6.276, 2.193], [3.106, 3.586, 2.193], [0.0, 3.586, 2.193], [-4.659, 8.069, 2.781], [-3.106, 5.38, 2.781], [-1.553, 8.069, 2.781], [-1.553, 2.69, 2.781], [0.0, 5.38, 2.781], [0.0, 0.0, 2.781], [1.553, 2.69, 2.781], [-4.664, 8.072, 4.687], [-3.11, 5.381, 4.685], [-1.555, 8.073, 4.684], [-1.548, 2.689, 4.673], [0.002, 5.377, 4.679], [0.007, 0.001, 4.692], [1.562, 2.685, 4.686], [1.555, 0.899, 5.298], [-4.663, 6.281, 5.276], [-3.112, 8.964, 5.274], [-3.101, 3.58, 5.26], [-1.552, 6.277, 5.257], [3.112, 3.593, 5.269], [0.006, 3.581, 5.259], [-3.098, 3.572, 7.158], [-1.56, 6.274, 7.152], [0.018, 3.577, 7.154], [3.125, 3.602, 7.168], [-3.128, 8.954, 7.181], [-4.671, 6.29, 7.188], [-6.199, 8.974, 7.228], [-3.111, 5.364, 7.714], [-0.006, 5.363, 7.717], [-1.566, 8.063, 7.747], [-3.113, 10.749, 7.756], [1.583, 2.728, 7.77], [-1.529, 2.705, 7.778], [-4.663, 8.067, 7.821], [-3.148, 5.308, 9.592], [0.012, 5.33, 9.598], [-1.577, 8.083, 9.644], [-3.098, 10.728, 9.648], [1.663, 2.752, 9.682], [-1.542, 2.746, 9.695], [-4.698, 8.075, 9.8], [-1.572, 6.228, 10.118], [-4.656, 6.217, 10.235], [-3.16, 3.538, 10.219], [1.481, 0.973, 10.206], [-3.099, 8.961, 10.324], [3.2, 3.667, 10.368], [0.092, 3.582, 10.368], [0.065, 1.714, 11.817], [-1.526, 6.333, 11.929], [1.059, 5.034, 12.307], [-4.272, 5.694, 12.277], [-2.912, 8.884, 12.517], [-1.656, 4.167, 12.889], [-5.505, 8.155, 12.945], [0.448, 0.433, 14.399], [-3.332, 4.455, 14.556], [2.514, 2.246, 14.67], [-1.327, 6.388, 14.693], [-0.796, 2.89, 15.122], [-2.706, 8.822, 15.349], [1.205, 4.79, 15.26], [-4.731, 6.904, 15.269], [-4.378, 9.2, 17.059], [-0.459, 5.187, 17.057], [-3.103, 4.383, 17.274], [-7.018, 8.415, 17.201], [2.044, 3.654, 17.696], [-1.832, 7.694, 17.757], [-4.449, 6.866, 17.954], [-0.595, 2.862, 17.89], [-6.12, 7.314, 19.62], [-2.246, 3.247, 19.641]]}}, {"contact_face": "(010)", "contact_strains_percent": [2.3, -6.9], "area_angstrom2": 41.8, "formula": "Al45N45Sc21Si21", "electron_barrier_eV": 3.06, "hole_barrier_eV": 2.55, "interface_energy_J_per_m2": 1.9, "rough_electron_barrier_at_the_opposite_face_eV": 2.25, "k_mesh": [6, 4, 1], "largest_force_eV_per_angstrom": 0.086, "relaxation_settled": true, "thickest_mixed_layer_angstrom": 0.0, "contact_atoms": 42, "contact_atoms_over_3.6_angstrom_from_the_semiconductors": 30, "structure_from_the_learned_potential": {"lattice_angstrom": [[4.659, 2.69, 0.0], [-6.212, 5.38, 0.0], [-2.758, 0.531, 40.674]], "species": ["Sc", "Sc", "Sc", "Sc", "Sc", "Sc", "Si", "Si", "Si", "Al", "Al", "Al", "Al", "Al", "N", "N", "N", "N", "N", "Al", "Al", "Al", "Al", "Al", "N", "N", "N", "N", "N", "Al", "Al", "Al", "Al", "Al", "N", "N", "N", "N", "N", "Al", "Al", "Al", "Al", "Al", "N", "N", "N", "N", "N", "Al", "Al", "Al", "Al", "Al", "N", "N", "N", "N", "N", "Al", "Al", "Al", "Al", "Al", "N", "N", "N", "N", "N", "Al", "Al", "Al", "Al", "Al", "N", "N", "N", "N", "N", "Al", "Al", "Al", "Al", "Al", "N", "N", "N", "N", "N", "Al", "Al", "Al", "Al", "Al", "N", "N", "N", "N", "N", "Sc", "Sc", "Sc", "Si", "Si", "Si", "Si", "Si", "Si", "Sc", "Sc", "Sc", "Sc", "Sc", "Sc", "Si", "Si", "Si", "Si", "Si", "Si", "Sc", "Sc", "Sc", "Sc", "Sc", "Sc", "Si", "Si", "Si", "Si", "Si", "Si"], "cartesian_positions_angstrom": [[2.326, 4.34, -15.32], [-1.289, 5.233, -15.318], [1.274, 0.743, -15.285], [3.566, 2.063, -13.125], [-3.586, 3.908, -13.062], [0.038, 3.017, -13.061], [2.375, 4.361, -12.633], [-1.254, 5.259, -12.632], [1.219, 0.706, -12.414], [-0.068, 5.353, -10.327], [-1.61, 2.644, -10.328], [1.605, 2.662, -10.307], [-3.102, 5.437, -10.308], [0.07, 0.039, -10.136], [-0.01, 3.536, -9.778], [-3.154, 3.602, -9.777], [3.12, 3.569, -9.634], [-1.56, 6.296, -9.632], [1.608, 0.928, -9.554], [-3.119, 3.595, -7.794], [0.0, 3.571, -7.794], [3.103, 3.584, -7.724], [-1.557, 6.274, -7.723], [1.571, 0.907, -7.675], [-1.561, 2.703, -7.212], [0.008, 5.365, -7.212], [-3.096, 5.362, -7.158], [1.543, 2.706, -7.159], [0.001, 0.0, -7.157], [-3.1, 5.369, -5.253], [-1.555, 2.697, -5.28], [0.006, 5.373, -5.28], [-0.0, -0.001, -5.25], [1.548, 2.699, -5.253], [1.557, 0.898, -4.689], [-3.108, 3.578, -4.688], [-1.547, 6.271, -4.69], [3.106, 3.593, -4.69], [-0.008, 3.588, -4.688], [1.553, 0.897, -2.781], [-3.106, 3.586, -2.781], [-1.553, 6.276, -2.781], [3.106, 3.586, -2.781], [0.0, 3.586, -2.781], [-3.106, 5.38, -2.193], [-1.553, 2.69, -2.193], [0.0, 5.38, -2.193], [0.0, 0.0, -2.193], [1.553, 2.69, -2.193], [-3.106, 5.38, -0.294], [-1.553, 2.69, -0.294], [0.0, 5.38, -0.294], [0.0, 0.0, -0.294], [1.553, 2.69, -0.294], [1.553, 0.897, 0.294], [-3.106, 3.586, 0.294], [-1.553, 6.276, 0.294], [3.106, 3.586, 0.294], [0.0, 3.586, 0.294], [1.553, 0.897, 2.193], [-3.106, 3.586, 2.193], [-1.553, 6.276, 2.193], [3.106, 3.586, 2.193], [0.0, 3.586, 2.193], [-3.106, 5.38, 2.781], [-1.553, 2.69, 2.781], [0.0, 5.38, 2.781], [0.0, 0.0, 2.781], [1.553, 2.69, 2.781], [-3.108, 5.376, 4.674], [-1.547, 2.693, 4.673], [0.002, 5.378, 4.675], [-0.003, -0.0, 4.675], [1.554, 2.693, 4.675], [1.549, 0.897, 5.272], [-3.102, 3.58, 5.279], [-1.554, 6.272, 5.273], [3.104, 3.593, 5.279], [0.003, 3.588, 5.291], [1.538, 0.895, 7.156], [-1.563, 6.264, 7.157], [-3.094, 3.575, 7.167], [3.103, 3.605, 7.168], [0.015, 3.596, 7.186], [4.637, 2.678, 7.748], [-3.128, 5.364, 7.751], [1.571, 2.683, 7.782], [0.002, 5.398, 7.786], [-1.53, 2.706, 7.811], [-1.633, 8.011, 9.612], [-3.202, 5.334, 9.615], [1.604, 2.656, 9.672], [-0.011, 5.434, 9.674], [-1.442, 2.755, 9.719], [-1.654, 6.221, 10.262], [1.457, 0.841, 10.264], [0.148, 3.667, 10.317], [3.129, 3.644, 10.363], [-3.054, 3.574, 10.38], [1.517, 4.479, 11.905], [0.355, 0.909, 12.166], [-2.181, 5.321, 12.187], [-4.586, 3.992, 13.188], [2.677, 2.199, 13.196], [-0.929, 3.102, 13.228], [-2.769, 3.519, 14.648], [-1.723, 7.119, 14.671], [0.874, 2.629, 14.676], [-0.43, 4.873, 15.341], [-4.05, 5.769, 15.35], [-1.463, 1.288, 15.354], [-1.726, 7.113, 17.468], [-2.767, 3.526, 17.462], [0.862, 2.631, 17.468], [-4.055, 5.77, 18.146], [-0.437, 4.87, 18.142], [-1.468, 1.286, 18.148], [-2.246, 5.319, 19.692], [1.375, 4.422, 19.691], [0.344, 0.837, 19.692], [-4.574, 3.974, 20.378], [-0.954, 3.076, 20.378], [2.674, 2.182, 20.38], [-2.241, 5.319, 22.478], [1.371, 4.417, 22.477], [0.347, 0.835, 22.473], [-4.571, 3.976, 23.155], [-0.957, 3.068, 23.156], [2.676, 2.184, 23.16], [-2.756, 3.518, 24.712], [0.848, 2.619, 24.709], [-1.725, 7.121, 24.711]]}, "structure_relaxed_in_r2scan": {"lattice_angstrom": [[4.659, 2.69, 0.0], [-6.212, 5.38, 0.0], [-2.773, 0.524, 40.61]], "species": ["Sc", "Sc", "Sc", "Sc", "Sc", "Sc", "Si", "Si", "Si", "Al", "Al", "Al", "Al", "Al", "N", "N", "N", "N", "N", "Al", "Al", "Al", "Al", "Al", "N", "N", "N", "N", "N", "Al", "Al", "Al", "Al", "Al", "N", "N", "N", "N", "N", "Al", "Al", "Al", "Al", "Al", "N", "N", "N", "N", "N", "Al", "Al", "Al", "Al", "Al", "N", "N", "N", "N", "N", "Al", "Al", "Al", "Al", "Al", "N", "N", "N", "N", "N", "Al", "Al", "Al", "Al", "Al", "N", "N", "N", "N", "N", "Al", "Al", "Al", "Al", "Al", "N", "N", "N", "N", "N", "Al", "Al", "Al", "Al", "Al", "N", "N", "N", "N", "N", "Sc", "Sc", "Sc", "Si", "Si", "Si", "Si", "Si", "Si", "Sc", "Sc", "Sc", "Sc", "Sc", "Sc", "Si", "Si", "Si", "Si", "Si", "Si", "Sc", "Sc", "Sc", "Sc", "Sc", "Sc", "Si", "Si", "Si", "Si", "Si", "Si"], "cartesian_positions_angstrom": [[2.342, 4.352, -15.298], [-1.281, 5.25, -15.295], [1.301, 0.755, -15.273], [3.541, 2.055, -13.099], [-3.546, 3.934, -13.05], [0.076, 3.044, -13.049], [2.406, 4.391, -12.62], [-1.22, 5.282, -12.61], [1.206, 0.693, -12.398], [-0.064, 5.361, -10.324], [-1.605, 2.643, -10.324], [1.594, 2.662, -10.289], [-3.106, 5.431, -10.302], [0.079, 0.045, -10.153], [-0.012, 3.548, -9.757], [-3.144, 3.597, -9.755], [3.124, 3.564, -9.637], [-1.562, 6.304, -9.635], [1.605, 0.925, -9.54], [-3.12, 3.593, -7.805], [-0.002, 3.571, -7.804], [3.102, 3.578, -7.742], [-1.561, 6.277, -7.743], [1.567, 0.904, -7.683], [-1.563, 2.697, -7.204], [0.002, 5.367, -7.204], [-3.097, 5.362, -7.149], [1.542, 2.706, -7.149], [-0.002, -0.001, -7.145], [-3.101, 5.369, -5.256], [-1.557, 2.696, -5.285], [0.003, 5.373, -5.285], [-0.003, -0.002, -5.252], [1.546, 2.699, -5.256], [1.556, 0.898, -4.684], [-3.109, 3.578, -4.685], [-1.548, 6.271, -4.685], [3.104, 3.594, -4.685], [-0.009, 3.588, -4.685], [1.553, 0.897, -2.781], [-3.106, 3.586, -2.781], [-1.553, 6.276, -2.781], [3.106, 3.586, -2.781], [0.0, 3.586, -2.781], [-3.106, 5.38, -2.193], [-1.553, 2.69, -2.193], [0.0, 5.38, -2.193], [0.0, 0.0, -2.193], [1.553, 2.69, -2.193], [-3.106, 5.38, -0.294], [-1.553, 2.69, -0.294], [0.0, 5.38, -0.294], [0.0, 0.0, -0.294], [1.553, 2.69, -0.294], [1.553, 0.897, 0.294], [-3.106, 3.586, 0.294], [-1.553, 6.276, 0.294], [3.106, 3.586, 0.294], [0.0, 3.586, 0.294], [1.553, 0.897, 2.193], [-3.106, 3.586, 2.193], [-1.553, 6.276, 2.193], [3.106, 3.586, 2.193], [0.0, 3.586, 2.193], [-3.106, 5.38, 2.781], [-1.553, 2.69, 2.781], [0.0, 5.38, 2.781], [0.0, 0.0, 2.781], [1.553, 2.69, 2.781], [-3.109, 5.376, 4.685], [-1.547, 2.692, 4.684], [0.002, 5.377, 4.685], [-0.004, -0.001, 4.685], [1.553, 2.693, 4.686], [1.549, 0.898, 5.262], [-3.102, 3.581, 5.268], [-1.554, 6.271, 5.263], [3.104, 3.593, 5.27], [0.004, 3.588, 5.282], [1.539, 0.895, 7.163], [-1.561, 6.263, 7.166], [-3.094, 3.574, 7.173], [3.104, 3.602, 7.176], [0.016, 3.594, 7.197], [4.639, 2.678, 7.728], [-3.128, 5.365, 7.726], [1.571, 2.683, 7.764], [0.004, 5.396, 7.764], [-1.531, 2.704, 7.788], [-1.625, 8.012, 9.612], [-3.195, 5.339, 9.609], [1.602, 2.66, 9.678], [-0.006, 5.429, 9.678], [-1.453, 2.746, 9.724], [-1.645, 6.222, 10.224], [1.465, 0.845, 10.234], [0.133, 3.657, 10.285], [3.132, 3.637, 10.322], [-3.056, 3.579, 10.331], [1.495, 4.458, 11.954], [0.372, 0.91, 12.177], [-2.169, 5.329, 12.182], [-4.58, 3.997, 13.152], [2.681, 2.208, 13.162], [-0.935, 3.11, 13.192], [-2.771, 3.52, 14.65], [-1.72, 7.116, 14.653], [0.872, 2.633, 14.66], [-0.435, 4.875, 15.302], [-4.048, 5.774, 15.306], [-1.462, 1.291, 15.307], [-1.731, 7.118, 17.455], [-2.768, 3.528, 17.455], [0.859, 2.632, 17.456], [-4.057, 5.772, 18.102], [-0.436, 4.873, 18.101], [-1.47, 1.287, 18.105], [-2.247, 5.32, 19.674], [1.374, 4.424, 19.679], [0.342, 0.84, 19.674], [-4.579, 3.976, 20.329], [-0.954, 3.08, 20.334], [2.676, 2.184, 20.332], [-2.243, 5.322, 22.464], [1.375, 4.423, 22.467], [0.349, 0.839, 22.458], [-4.572, 3.977, 23.126], [-0.956, 3.073, 23.12], [2.677, 2.189, 23.126], [-2.758, 3.527, 24.697], [0.855, 2.622, 24.693], [-1.722, 7.125, 24.688]]}}], "notes_on_the_results": {"notes": ["the search could add or remove atoms at the chemical potentials given, as if from a reservoir, and the interface energy includes what that gained; had the two crystals been their only source, with pure elements left over, the same cells would give 1.98 J/m², or less if those elements reacted in turn"]}, "run_times": ["structure search with the learned potential PET-MAD, 5 runs (121 to 182 atoms): 501 to 886 s each on 16 vCPUs (AMD EPYC).", "r²SCAN relaxation in our DFT code, 4 runs (132 to 182 atoms): 91 to 431 s each on 16 vCPUs (AMD EPYC, Intel Xeon).", "r²SCAN single point in our DFT code (182 atoms): 610 s on 16 vCPUs (Intel Xeon).", "r²SCAN single point in our DFT code, 3 runs (132 to 165 atoms): 82 to 374 s each on 16 vCPUs (AMD EPYC, Intel Xeon)."]}